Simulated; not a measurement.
{"material": "amorphous B₀.₇La₀.₃O₁.₀₉N₀.₂₇ on GaN", "family": "amorphous insulators on GaN and silicon carbide", "design": {"channel": "GaN", "host": "B", "guest": "La", "share": 0.3, "nitrogen": 0.2}, "what": "one cell of amorphous B₀.₇La₀.₃O₁.₀₉N₀.₂₇", "formula": "La15B35N14O54", "method": "Quenched from the melt with the learned potential PET-MAD, which also gave the vibrations, and relaxed with its cell in r²SCAN (our DFT code). The gap with vibrations is from one snapshot, so its difference from the gap at rest is noisy. A gap is at Γ. It passes over one filled level for every 20 anions, and up to as many empty ones that are spread over fewer than ten atoms. The optical permittivity is from r²SCAN in VASP.", "check_against_measurements": {"summary": "Barriers for holes were compared with 18 photoemission values from three groups, mostly of simple oxides on GaN. A change of insulator within one group's values was 0.63 eV off, against 1.03 eV for predicting no change, but among the metal oxides alone it was hardly better than predicting no change. Barriers for electrons failed the same check (1.6 eV off, no better than no change), and oxynitrides, the interface's own dipole and the other properties are unchecked.", "properties": {"barrier for holes": {"bar": "missed, with an error in a change of 0.63 eV, where 0.5 was allowed and predicting no change gives 1.03", "least_change_taken_as_resolved": "0.65 eV"}}, "failed": {"barrier for electrons": "an error in a change of 1.63 eV, against a bar of 0.50 and 1.60 for predicting no change"}}, "caveats": ["The hybrid's gaps of these glasses can miss those of real films by about 2 eV either way. Silica's is 9.9 eV against a measured 8.9 (Afanas'ev and Stesmans, 2000), and MgO's barriers on GaN are 2.3 eV for holes and 0.1 for electrons, against a measured 1.2 and 2.8 (Supardan and colleagues, 2019)."], "caution": "Some of these results are doubtful; see the notes after them.", "quench_ps": 14.4, "partly_crystallised": false, "density_g_cm3": 3.696, "optical_permittivity_zz": 3.142, "gap_ev": {"r2scan": 4.076, "hse06": 5.054, "dielectric_dependent_pbe0": 6.37, "dielectric_dependent_pbe0_with_vibrations": 6.156}, "cations": {"B": {"anions_around": 3.057, "median_bond_angstrom": 1.404}, "La": {"anions_around": 7.067, "median_bond_angstrom": 2.529}}, "largest_force_left_ev_angstrom": 0.022, "structure_from_learned_potential": {"lattice_angstrom": [[11.591, 0.0, 0.0], [0.0, 11.591, 0.0], [0.0, 0.0, 11.591]], "sites_fractional": [["N", 0.6266, 0.7324, 0.2074], ["O", 0.9302, 0.6152, 0.3136], ["N", 0.4955, 0.8688, 0.1053], ["O", 0.6516, 0.3797, 0.9158], ["O", 0.5593, 0.4344, 0.7465], ["O", 0.4612, 0.856, 0.9006], ["O", 0.6788, 0.2781, 0.2975], ["La", 0.4854, 0.3905, 0.0705], ["La", 0.7256, 0.0943, 0.4071], ["La", 0.8332, 0.7743, 0.2484], ["O", 0.7432, 0.052, 0.1963], ["N", 0.5828, 0.937, 0.4774], ["O", 0.7564, 0.2185, 0.5543], ["N", 0.9273, 0.7658, 0.5792], ["B", 0.6636, 0.6919, 0.8759], ["O", 0.8215, 0.253, 0.9516], ["B", 0.6623, 0.4057, 0.801], ["B", 0.6653, 0.6912, 0.6517], ["La", 0.5193, 0.6046, 0.3653], ["La", 0.2783, 0.2279, 0.3224], ["O", 0.3728, 0.9409, 0.462], ["B", 0.5533, 0.5057, 0.6537], ["La", 0.4396, 0.8697, 0.6914], ["B", 0.2141, 0.5293, 0.3457], ["B", 0.746, 0.3039, 0.2002], ["La", 0.2732, 0.8578, 0.0019], ["B", 0.8225, 0.794, 0.5255], ["O", 0.6419, 0.4433, 0.4091], ["O", 0.8598, 0.2952, 0.2042], ["B", 0.5349, 0.8115, 0.2138], ["B", 0.4679, 0.987, 0.1242], ["B", 0.0354, 0.6673, 0.3559], ["O", 0.3105, 0.7082, 0.1409], ["O", 0.4831, 0.1831, 0.9718], ["La", 0.8129, 0.4128, 0.5348], ["La", 0.869, 0.8181, 0.7775], ["B", 0.088, 0.3717, 0.437], ["O", 0.8354, 0.4531, 0.9914], ["N", 0.7993, 0.8903, 0.4446], ["O", 0.6101, 0.1154, 0.8208], ["B", 0.3977, 0.1576, 0.052], ["N", 0.7038, 0.7576, 0.5513], ["B", 0.7847, 0.563, 0.9962], ["N", 0.7663, 0.6218, 0.0985], ["N", 0.1794, 0.4122, 0.3614], ["B", 0.5813, 0.1191, 0.9301], ["O", 0.2919, 0.5215, 0.0507], ["O", 0.1762, 0.8886, 0.1848], ["O", 0.1815, 0.0282, 0.8727], ["B", 0.1784, 0.9476, 0.7823], ["B", 0.6479, 0.0602, 0.1335], ["B", 0.4807, 0.9028, 0.4159], ["B", 0.1809, 0.546, 0.0073], ["O", 0.2571, 0.8639, 0.7857], ["N", 0.4707, 0.831, 0.3169], ["O", 0.9417, 0.5584, 0.6305], ["O", 0.3196, 0.5769, 0.3654], ["B", 0.2317, 0.5407, 0.7219], ["O", 0.9661, 0.3049, 0.6629], ["O", 0.6903, 0.3347, 0.101], ["B", 0.3543, 0.6043, 0.1188], ["B", 0.0064, 0.0501, 0.7074], ["O", 0.0851, 0.9487, 0.7089], ["O", 0.0893, 0.4786, 0.0208], ["O", 0.4571, 0.5131, 0.5871], ["O", 0.8884, 0.9327, 0.9483], ["B", 0.0655, 0.8592, 0.2145], ["B", 0.9681, 0.8827, 0.0163], ["O", 0.7629, 0.3899, 0.7444], ["O", 0.3744, 0.0394, 0.0715], ["O", 0.0487, 0.1232, 0.6113], ["O", 0.4585, 0.5664, 0.1556], ["O", 0.7481, 0.605, 0.8873], ["La", 0.7914, 0.1735, 0.7537], ["O", 0.4957, 0.3739, 0.2805], ["B", 0.3792, 0.0535, 0.5238], ["O", 0.142, 0.072, 0.3747], ["B", 0.0685, 0.7055, 0.9216], ["O", 0.9863, 0.658, 0.8581], ["O", 0.9744, 0.3936, 0.4162], ["La", 0.2649, 0.7833, 0.3375], ["O", 0.8922, 0.0036, 0.6808], ["O", 0.1724, 0.6553, 0.9542], ["O", 0.5387, 0.0595, 0.1876], ["La", 0.9707, 0.451, 0.8163], ["O", 0.3751, 0.0437, 0.6387], ["B", 0.599, 0.3657, 0.3324], ["O", 0.0839, 0.1586, 0.996], ["N", 0.6521, 0.7419, 0.7624], ["B", 0.0506, 0.1276, 0.3224], ["O", 0.9387, 0.0894, 0.3452], ["B", 0.6792, 0.8663, 0.488], ["O", 0.0589, 0.6405, 0.4779], ["O", 0.3495, 0.241, 0.1138], ["N", 0.0424, 0.8017, 0.3264], ["N", 0.9708, 0.8916, 0.1376], ["O", 0.1682, 0.4671, 0.7714], ["O", 0.6488, 0.5731, 0.6256], ["O", 0.0051, 0.1157, 0.8131], ["B", 0.5257, 0.8208, 0.9903], ["B", 0.9772, 0.6497, 0.5647], ["B", 0.6655, 0.6925, 0.0959], ["B", 0.0908, 0.1058, 0.8959], ["O", 0.6504, 0.0677, 0.0146], ["B", 0.3898, 0.6177, 0.5992], ["O", 0.0604, 0.8205, 0.9564], ["N", 0.2958, 0.6203, 0.6741], ["La", 0.011, 0.9484, 0.4845], ["O", 0.117, 0.2889, 0.5192], ["O", 0.1355, 0.608, 0.2908], ["La", 0.9229, 0.1222, 0.1023], ["La", 0.0023, 0.4418, 0.2138], ["B", 0.7572, 0.3487, 0.9865], ["O", 0.3912, 0.1468, 0.4563], ["N", 0.6133, 0.7315, 0.9847], ["B", 0.0423, 0.2414, 0.6006], ["O", 0.0736, 0.2124, 0.2429], ["O", 0.4329, 0.711, 0.5424]]}, "structure_after_r2scan": {"lattice_angstrom": [[12.043, -0.371, 0.062], [-0.371, 11.595, 0.15], [0.062, 0.15, 11.346]], "sites_fractional": [["N", 0.627, 0.7424, 0.2059], ["O", 0.9406, 0.6071, 0.3024], ["N", 0.5006, 0.8736, 0.1007], ["O", 0.6592, 0.3757, 0.914], ["O", 0.5612, 0.4036, 0.7409], ["O", 0.4485, 0.8452, 0.8984], ["O", 0.7065, 0.3033, 0.3093], ["La", 0.5074, 0.3984, 0.0704], ["La", 0.7334, 0.0921, 0.4002], ["La", 0.837, 0.7588, 0.2467], ["O", 0.7455, 0.0799, 0.1838], ["N", 0.5893, 0.9326, 0.4675], ["O", 0.7703, 0.2078, 0.5514], ["N", 0.9094, 0.7584, 0.5688], ["B", 0.6455, 0.6981, 0.868], ["O", 0.835, 0.2736, 0.9454], ["B", 0.6627, 0.387, 0.7931], ["B", 0.6461, 0.6875, 0.643], ["La", 0.5208, 0.6064, 0.3593], ["La", 0.274, 0.228, 0.3283], ["O", 0.3833, 0.9253, 0.4662], ["B", 0.5456, 0.4902, 0.6612], ["La", 0.4239, 0.8491, 0.6902], ["B", 0.2189, 0.5314, 0.3585], ["B", 0.7636, 0.3142, 0.2002], ["La", 0.27, 0.8619, 0.0004], ["B", 0.8095, 0.7875, 0.5167], ["O", 0.6608, 0.4672, 0.413], ["O", 0.8727, 0.3029, 0.1971], ["B", 0.5381, 0.8161, 0.2106], ["B", 0.4762, 0.9896, 0.1196], ["B", 0.0359, 0.6649, 0.3607], ["O", 0.3104, 0.7089, 0.1362], ["O", 0.4905, 0.1957, 0.9715], ["La", 0.8186, 0.4057, 0.5301], ["La", 0.8586, 0.7967, 0.7802], ["B", 0.094, 0.3678, 0.4509], ["O", 0.8278, 0.4741, 0.9807], ["N", 0.7965, 0.8892, 0.4356], ["O", 0.6088, 0.1446, 0.8093], ["B", 0.4114, 0.1623, 0.0575], ["N", 0.6929, 0.747, 0.5353], ["B", 0.7719, 0.5757, 0.9874], ["N", 0.7486, 0.6273, 0.0933], ["N", 0.1862, 0.4119, 0.3754], ["B", 0.5822, 0.1398, 0.9214], ["O", 0.2792, 0.5257, 0.0444], ["O", 0.178, 0.8911, 0.1846], ["O", 0.1771, 0.0279, 0.8662], ["B", 0.1646, 0.9417, 0.7818], ["B", 0.6518, 0.0762, 0.1227], ["B", 0.4867, 0.8948, 0.4144], ["B", 0.1749, 0.5492, 0.0013], ["O", 0.239, 0.8613, 0.7841], ["N", 0.4707, 0.8262, 0.3133], ["O", 0.9225, 0.5584, 0.6438], ["O", 0.3222, 0.5828, 0.3717], ["B", 0.2317, 0.5659, 0.7184], ["O", 0.9671, 0.2969, 0.6772], ["O", 0.7044, 0.3381, 0.1018], ["B", 0.3464, 0.6046, 0.111], ["B", 0.9941, 0.0352, 0.7184], ["O", 0.0688, 0.9367, 0.715], ["O", 0.0852, 0.4758, 0.0149], ["O", 0.4434, 0.5001, 0.6119], ["O", 0.8824, 0.8964, 0.9574], ["B", 0.0693, 0.8618, 0.2198], ["B", 0.9689, 0.8736, 0.026], ["O", 0.7593, 0.3774, 0.734], ["O", 0.3858, 0.0417, 0.0718], ["O", 0.0369, 0.1161, 0.6224], ["O", 0.4451, 0.5656, 0.1464], ["O", 0.7344, 0.6213, 0.8784], ["La", 0.7953, 0.1658, 0.7544], ["O", 0.5319, 0.3918, 0.2749], ["B", 0.3823, 0.0402, 0.5225], ["O", 0.1328, 0.0789, 0.3772], ["B", 0.0641, 0.7085, 0.9283], ["O", 0.9797, 0.6597, 0.8697], ["O", 0.9859, 0.3861, 0.4268], ["La", 0.2687, 0.7832, 0.3325], ["O", 0.8835, 0.9887, 0.6916], ["O", 0.1655, 0.6608, 0.9522], ["O", 0.5492, 0.0623, 0.1822], ["La", 0.9686, 0.4494, 0.8233], ["O", 0.3819, 0.0322, 0.6394], ["B", 0.6283, 0.3879, 0.3335], ["O", 0.0948, 0.1553, 0.9975], ["N", 0.6305, 0.7439, 0.7518], ["B", 0.0486, 0.1338, 0.3218], ["O", 0.9394, 0.0926, 0.3396], ["B", 0.678, 0.8609, 0.4763], ["O", 0.0413, 0.6332, 0.486], ["O", 0.3705, 0.2419, 0.1254], ["N", 0.0479, 0.7974, 0.3325], ["N", 0.9759, 0.897, 0.1479], ["O", 0.1572, 0.4963, 0.7615], ["O", 0.6333, 0.5676, 0.6334], ["O", 0.9967, 0.0948, 0.8296], ["B", 0.5174, 0.8189, 0.9873], ["B", 0.9592, 0.647, 0.5681], ["B", 0.6575, 0.7008, 0.0914], ["B", 0.0915, 0.0979, 0.8987], ["O", 0.6514, 0.0847, 0.0012], ["B", 0.4013, 0.6114, 0.6045], ["O", 0.0621, 0.8187, 0.9732], ["N", 0.309, 0.6409, 0.673], ["La", 0.0007, 0.9444, 0.4846], ["O", 0.1177, 0.2858, 0.5365], ["O", 0.141, 0.6074, 0.3082], ["La", 0.9309, 0.1294, 0.1007], ["La", 0.024, 0.4383, 0.2218], ["B", 0.7641, 0.3586, 0.9826], ["O", 0.3815, 0.1314, 0.4467], ["N", 0.6016, 0.7347, 0.9802], ["B", 0.0385, 0.235, 0.6148], ["O", 0.0771, 0.2215, 0.241], ["O", 0.4602, 0.6963, 0.5418]]}, "notes_on_the_results": {"known_limit": "Against 12 measured cases on GaN and SiC, ten of this method's conduction edges were within about 0.8 eV, as often high as low. MgO's was about 3 eV too low, and that of an oxide of Al and Ti 1.5 eV too high. So a change in the barrier for electrons between insulators was no better than predicting none. "}, "run_times": ["r²SCAN and HSE06 on the channel's crystal in our DFT code (4 atoms): 11 s on 16 vCPUs (Intel Xeon).", "melt, quench and vibrations of the glass with PET-MAD, 6 runs (118 atoms): 1,949 to 2,752 s each on 4 vCPUs (AMD EPYC).", "r²SCAN relaxation of the glass in our DFT code, 6 runs (118 atoms): 294 to 1,319 s each on 16 vCPUs (AMD EPYC, Intel Xeon).", "levels of the glass in our DFT code, once with HSE06 and twice with dielectric-dependent PBE0, 6 runs (118 atoms): 218 to 695 s each on 16 vCPUs (AMD EPYC, Intel Xeon).", "melt and quench of the insulator on the channel with PET-MAD, 10 runs (304 atoms): 1,348 to 1,981 s each on 16 vCPUs (AMD EPYC).", "r²SCAN relaxation of the stack in our DFT code, 10 runs (394 atoms): 494 to 1,292 s each on 16 vCPUs (AMD EPYC, Intel Xeon)."]}